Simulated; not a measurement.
{"formula": "CaSc2In2", "space_group": "P4/mbm", "property": "Bader charges", "method": {"name": "r²SCAN, with Bader's analysis of the density", "program": "our DFT code", "known_error": "In our tests on over 100 crystals, our DFT code's and VASP's mean charges of an element differed by 0.01 e in the median, and by about 0.3 e at most, in perchlorates, where our DFT code's match a calculation with all the electrons."}, "notes": ["A Bader charge is not an oxidation state: in a salt it's usually smaller, and in an alloy it also counts how the atoms share the space.", "Our own script averages the atoms' charges, and gives any maximum of the density on a bond between two like atoms of a non-metal or metalloid to those atoms.", "Electrons between the atoms, as in an electride, count as an atom's unless the density has a maximum there.", "The remaining notes are on the crystal's structure and ground state.", "r²SCAN can give a metal moments that are too large, or that the real one lacks, and can choose the wrong order."], "caution": "The crystal's structure or ground state is in some doubt; see the notes after the results.", "values": {"mean_charges_e": {"Ca": 1.25, "Sc": 1.23, "In": -1.86}, "mean_basin_volumes_Å3": {"Ca": 17.0, "Sc": 14.6, "In": 39.8}}, "structure": {"cell": {"a": 8.831, "c": 3.23}, "sites": [["Ca", "2a", 0, 0, 0], ["Sc", "4g", 0.1199, 0.6199, 0], ["In", "4h", 0.3232, 0.8232, 0.5]], "relaxed_in": "r²SCAN", "starting_structure": "a calculated one from the Alexandria database"}, "ground_state": {"method": "r²SCAN", "program": "our DFT code", "energy_above_hull_meV_per_atom": 98, "magnetic_order": "antiferromagnetic", "kind_of_order_is_decided_in_this_method": false}, "notes_on_the_results": {"notes": ["The remaining notes are on the crystal's structure and ground state.", "The magnetic order is undecided, since the lowest states are too close to rank with confidence."]}, "run_times": {"this_property": ["Our DFT code, r²SCAN single point with Bader charges (20 atoms, 176 k-points, spin-polarised): 49 s on 16 vCPUs (AMD EPYC)."]}}